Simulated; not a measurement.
{"material": "amorphous LuNbO₄ on 4H-SiC", "family": "amorphous insulators on GaN and silicon carbide", "design": {"channel": "4H-SiC", "host": "Nb", "guest": "Lu", "share": 0.5, "nitrogen": 0}, "what": "one periodic stack of amorphous LuNbO₄ and 4H-SiC(0001), with two interfaces", "formula": "Lu15Nb15C120H24O72Si120", "method": "Quenched from the melt with the learned potential PET-MAD, and partly relaxed in r²SCAN with the channel's inner planes held. The barriers use this stack's line-up, HSE06 edges for the channel, and dielectric-dependent PBE0 edges for the vibrating glass. The channel is two mirrored halves, whose backs are capped with hydrogen and face each other across a gap.", "check_against_measurements": {"summary": "Barriers for holes were compared with 18 photoemission values from three groups, mostly of simple oxides on GaN. A change of insulator within one group's values was 0.63 eV off, against 1.03 eV for predicting no change, but among the metal oxides alone it was hardly better than predicting no change. Barriers for electrons failed the same check (1.6 eV off, no better than no change), and oxynitrides, the interface's own dipole and the other properties are unchecked.", "properties": {"barrier for holes": {"bar": "missed, with an error in a change of 0.63 eV, where 0.5 was allowed and predicting no change gives 1.03", "least_change_taken_as_resolved": "0.65 eV"}}, "failed": {"barrier for electrons": "an error in a change of 1.63 eV, against a bar of 0.50 and 1.60 for predicting no change"}}, "known_limit": "Against 12 measured cases on GaN and SiC, ten of this method's conduction edges were within about 0.8 eV, as often high as low. MgO's was about 3 eV too low, and that of an oxide of Al and Ti 1.5 eV too high. So a change in the barrier for electrons between insulators was no better than predicting none.", "caveats": ["By our own rule, a cell is partly crystallised if its cations' strongest Bragg peak is over half a perfect crystal's. Glassy ones have 0.15 to 0.4 of it, and some lie between.", "The hybrid's gaps of these glasses can miss those of real films by about 2 eV either way. Silica's is 9.9 eV against a measured 8.9 (Afanas'ev and Stesmans, 2000), and MgO's barriers on GaN are 2.3 eV for holes and 0.1 for electrons, against a measured 1.2 and 2.8 (Supardan and colleagues, 2019)."], "quench_ps": 14.4, "partly_crystallised": false, "strongest_bragg_peak_of_the_cations": 0.3, "barriers_ev": {"electrons": 0.21, "holes": 2.049}, "r2scan_gap_at_one_k_point_ev": 2.167, "largest_force_left_ev_angstrom": 0.32, "structure_from_learned_potential": {"lattice_angstrom": [[9.228, 5.328, 0.0], [-9.228, 5.328, 0.0], [0.0, 0.0, 45.172]], "sites_fractional": [["Si", 0.9998, 0.506, 0.6086], ["Si", 0.1661, 0.8382, 0.6064], ["Si", 0.0015, 0.0038, 0.6067], ["Si", 0.165, 0.3321, 0.6074], ["Si", 0.3335, 0.6712, 0.6092], ["Si", 0.3335, 0.1679, 0.6066], ["Si", 0.5016, 0.5031, 0.606], ["Si", 0.6664, 0.8361, 0.6052], ["Si", 0.4981, 0.0033, 0.6061], ["Si", 0.6645, 0.3333, 0.6073], ["Si", 0.832, 0.6702, 0.6068], ["Si", 0.8341, 0.1706, 0.6074], ["C", 0.1673, 0.67, 0.5938], ["C", 0.3326, 0.0029, 0.5921], ["C", 0.168, 0.1689, 0.5925], ["C", 0.3325, 0.5023, 0.5945], ["C", 0.4987, 0.8354, 0.5931], ["C", 0.4995, 0.335, 0.5929], ["C", 0.6663, 0.669, 0.592], ["C", 0.8342, 0.0037, 0.5931], ["C", 0.6673, 0.169, 0.5928], ["C", 0.8316, 0.5018, 0.5939], ["C", 0.9982, 0.8354, 0.5926], ["C", 0.0008, 0.3377, 0.5937], ["Si", 0.1669, 0.6669, 0.5516], ["Si", 0.333, 0.0005, 0.5507], ["Si", 0.1669, 0.167, 0.5509], ["Si", 0.3328, 0.5005, 0.5516], ["Si", 0.4991, 0.8333, 0.5511], ["Si", 0.4999, 0.3334, 0.551], ["Si", 0.6667, 0.6668, 0.5506], ["Si", 0.8336, 0.0009, 0.5511], ["Si", 0.667, 0.1673, 0.5511], ["Si", 0.8331, 0.5001, 0.5515], ["Si", 0.9996, 0.8336, 0.551], ["Si", 0.0001, 0.3343, 0.5516], ["C", 0.1667, 0.5, 0.5371], ["C", 0.3333, 0.8333, 0.5371], ["C", 0.1667, 1.0, 0.5371], ["C", 0.3333, 0.3333, 0.5371], ["C", 0.5, 0.6667, 0.5371], ["C", 0.5, 0.1667, 0.5371], ["C", 0.6667, 0.5, 0.5371], ["C", 0.8333, 0.8333, 0.5371], ["C", 0.6667, 1.0, 0.5371], ["C", 0.8333, 0.3333, 0.5371], ["C", 0.0, 0.6667, 0.5371], ["C", 0.0, 0.1667, 0.5371], ["Si", 0.1667, 0.5, 0.4952], ["Si", 0.3333, 0.8333, 0.4952], ["Si", 0.1667, 1.0, 0.4952], ["Si", 0.3333, 0.3333, 0.4952], ["Si", 0.5, 0.6667, 0.4952], ["Si", 0.5, 0.1667, 0.4952], ["Si", 0.6667, 0.5, 0.4952], ["Si", 0.8333, 0.8333, 0.4952], ["Si", 0.6667, 1.0, 0.4952], ["Si", 0.8333, 0.3333, 0.4952], ["Si", 0.0, 0.6667, 0.4952], ["Si", 0.0, 0.1667, 0.4952], ["C", 0.1667, 0.6667, 0.4812], ["C", 0.3333, 0.0, 0.4812], ["C", 0.1667, 0.1667, 0.4812], ["C", 0.3333, 0.5, 0.4812], ["C", 0.5, 0.8333, 0.4812], ["C", 0.5, 0.3333, 0.4812], ["C", 0.6667, 0.6667, 0.4812], ["C", 0.8333, 0.0, 0.4812], ["C", 0.6667, 0.1667, 0.4812], ["C", 0.8333, 0.5, 0.4812], ["C", 0.0, 0.8333, 0.4812], ["C", 0.0, 0.3333, 0.4812], ["Si", 0.1667, 0.6667, 0.4394], ["Si", 0.3333, 0.0, 0.4394], ["Si", 0.1667, 0.1667, 0.4394], ["Si", 0.3333, 0.5, 0.4394], ["Si", 0.5, 0.8333, 0.4394], ["Si", 0.5, 0.3333, 0.4394], ["Si", 0.6667, 0.6667, 0.4394], ["Si", 0.8333, 0.0, 0.4394], ["Si", 0.6667, 0.1667, 0.4394], ["Si", 0.8333, 0.5, 0.4394], ["Si", 0.0, 0.8333, 0.4394], ["Si", 0.0, 0.3333, 0.4394], ["C", 1.0, 0.5, 0.4256], ["C", 0.1667, 0.8333, 0.4256], ["C", 0.0, 0.0, 0.4256], ["C", 0.1667, 0.3333, 0.4256], ["C", 0.3333, 0.6667, 0.4256], ["C", 0.3333, 0.1667, 0.4256], ["C", 0.5, 0.5, 0.4256], ["C", 0.6667, 0.8333, 0.4256], ["C", 0.5, 1.0, 0.4256], ["C", 0.6667, 0.3333, 0.4256], ["C", 0.8333, 0.6667, 0.4256], ["C", 0.8333, 0.1667, 0.4256], ["Si", 1.0, 0.5, 0.3837], ["Si", 0.1667, 0.8333, 0.3837], ["Si", 0.0, 0.0, 0.3837], ["Si", 0.1667, 0.3333, 0.3837], ["Si", 0.3333, 0.6667, 0.3837], ["Si", 0.3333, 0.1667, 0.3837], ["Si", 0.5, 0.5, 0.3837], ["Si", 0.6667, 0.8333, 0.3837], ["Si", 0.5, 1.0, 0.3837], ["Si", 0.6667, 0.3333, 0.3837], ["Si", 0.8333, 0.6667, 0.3837], ["Si", 0.8333, 0.1667, 0.3837], ["C", 0.1667, 0.6667, 0.3697], ["C", 0.3333, 0.0, 0.3697], ["C", 0.1667, 0.1667, 0.3697], ["C", 0.3333, 0.5, 0.3697], ["C", 0.5, 0.8333, 0.3697], ["C", 0.5, 0.3333, 0.3697], ["C", 0.6667, 0.6667, 0.3697], ["C", 0.8333, 0.0, 0.3697], ["C", 0.6667, 0.1667, 0.3697], ["C", 0.8333, 0.5, 0.3697], ["C", 0.0, 0.8333, 0.3697], ["C", 0.0, 0.3333, 0.3697], ["H", 0.1667, 0.6667, 0.3461], ["H", 0.3333, 0.0, 0.3461], ["H", 0.1667, 0.1667, 0.3461], ["H", 0.3333, 0.5, 0.3461], ["H", 0.5, 0.8333, 0.3461], ["H", 0.5, 0.3333, 0.3461], ["H", 0.6667, 0.6667, 0.3461], ["H", 0.8333, 0.0, 0.3461], ["H", 0.6667, 0.1667, 0.3461], ["H", 0.8333, 0.5, 0.3461], ["H", 0.0, 0.8333, 0.3461], ["H", 0.0, 0.3333, 0.3461], ["Si", 0.9995, 0.4996, 0.0013], ["Si", 0.1669, 0.8329, 0.9996], ["Si", 0.0003, 0.9943, 0.9991], ["Si", 0.1648, 0.3293, 0.999], ["Si", 0.3333, 0.6685, 0.0001], ["Si", 0.3389, 0.1671, 0.9994], ["Si", 0.4987, 0.5013, 0.9981], ["Si", 0.6659, 0.8376, 0.9993], ["Si", 0.5008, 0.0024, 0.0029], ["Si", 0.6682, 0.3344, 0.9995], ["Si", 0.8304, 0.6653, 0.0006], ["Si", 0.8326, 0.1714, 0.9996], ["C", 0.1671, 0.6669, 0.0137], ["C", 0.3325, 0.9997, 0.0144], ["C", 0.1679, 0.1636, 0.0127], ["C", 0.3309, 0.4995, 0.0128], ["C", 0.4998, 0.8337, 0.0145], ["C", 0.5024, 0.3358, 0.0133], ["C", 0.6644, 0.6693, 0.013], ["C", 0.8352, 0.0025, 0.0124], ["C", 0.6677, 0.1694, 0.0146], ["C", 0.8321, 0.4991, 0.0142], ["C", 0.9995, 0.8313, 0.0142], ["C", 0.0009, 0.3332, 0.014], ["Si", 0.1668, 0.6667, 0.0557], ["Si", 0.3327, 0.0001, 0.056], ["Si", 0.1669, 0.1659, 0.0552], ["Si", 0.3327, 0.4998, 0.0552], ["Si", 0.5, 0.8329, 0.0561], ["Si", 0.5006, 0.334, 0.0553], ["Si", 0.6659, 0.6672, 0.0552], ["Si", 0.8338, 0.0004, 0.0551], ["Si", 0.6672, 0.1677, 0.0561], ["Si", 0.8326, 0.4995, 0.0559], ["Si", 0.0001, 0.8333, 0.0557], ["Si", 0.0003, 0.3331, 0.0557], ["C", 0.1667, 0.5, 0.0696], ["C", 0.3333, 0.8333, 0.0696], ["C", 0.1667, 1.0, 0.0696], ["C", 0.3333, 0.3333, 0.0696], ["C", 0.5, 0.6667, 0.0696], ["C", 0.5, 0.1667, 0.0696], ["C", 0.6667, 0.5, 0.0696], ["C", 0.8333, 0.8333, 0.0696], ["C", 0.6667, 1.0, 0.0696], ["C", 0.8333, 0.3333, 0.0696], ["C", 0.0, 0.6667, 0.0696], ["C", 0.0, 0.1667, 0.0696], ["Si", 0.1667, 0.5, 0.1115], ["Si", 0.3333, 0.8333, 0.1115], ["Si", 0.1667, 1.0, 0.1115], ["Si", 0.3333, 0.3333, 0.1115], ["Si", 0.5, 0.6667, 0.1115], ["Si", 0.5, 0.1667, 0.1115], ["Si", 0.6667, 0.5, 0.1115], ["Si", 0.8333, 0.8333, 0.1115], ["Si", 0.6667, 1.0, 0.1115], ["Si", 0.8333, 0.3333, 0.1115], ["Si", 0.0, 0.6667, 0.1115], ["Si", 0.0, 0.1667, 0.1115], ["C", 0.1667, 0.6667, 0.1254], ["C", 0.3333, 0.0, 0.1254], ["C", 0.1667, 0.1667, 0.1254], ["C", 0.3333, 0.5, 0.1254], ["C", 0.5, 0.8333, 0.1254], ["C", 0.5, 0.3333, 0.1254], ["C", 0.6667, 0.6667, 0.1254], ["C", 0.8333, 0.0, 0.1254], ["C", 0.6667, 0.1667, 0.1254], ["C", 0.8333, 0.5, 0.1254], ["C", 0.0, 0.8333, 0.1254], ["C", 0.0, 0.3333, 0.1254], ["Si", 0.1667, 0.6667, 0.1672], ["Si", 0.3333, 0.0, 0.1672], ["Si", 0.1667, 0.1667, 0.1672], ["Si", 0.3333, 0.5, 0.1672], ["Si", 0.5, 0.8333, 0.1672], ["Si", 0.5, 0.3333, 0.1672], ["Si", 0.6667, 0.6667, 0.1672], ["Si", 0.8333, 0.0, 0.1672], ["Si", 0.6667, 0.1667, 0.1672], ["Si", 0.8333, 0.5, 0.1672], ["Si", 0.0, 0.8333, 0.1672], ["Si", 0.0, 0.3333, 0.1672], ["C", 1.0, 0.5, 0.181], ["C", 0.1667, 0.8333, 0.181], ["C", 0.0, 0.0, 0.181], ["C", 0.1667, 0.3333, 0.181], ["C", 0.3333, 0.6667, 0.181], ["C", 0.3333, 0.1667, 0.181], ["C", 0.5, 0.5, 0.181], ["C", 0.6667, 0.8333, 0.181], ["C", 0.5, 1.0, 0.181], ["C", 0.6667, 0.3333, 0.181], ["C", 0.8333, 0.6667, 0.181], ["C", 0.8333, 0.1667, 0.181], ["Si", 1.0, 0.5, 0.223], ["Si", 0.1667, 0.8333, 0.223], ["Si", 0.0, 0.0, 0.223], ["Si", 0.1667, 0.3333, 0.223], ["Si", 0.3333, 0.6667, 0.223], ["Si", 0.3333, 0.1667, 0.223], ["Si", 0.5, 0.5, 0.223], ["Si", 0.6667, 0.8333, 0.223], ["Si", 0.5, 1.0, 0.223], ["Si", 0.6667, 0.3333, 0.223], ["Si", 0.8333, 0.6667, 0.223], ["Si", 0.8333, 0.1667, 0.223], ["C", 0.1667, 0.6667, 0.2369], ["C", 0.3333, 0.0, 0.2369], ["C", 0.1667, 0.1667, 0.2369], ["C", 0.3333, 0.5, 0.2369], ["C", 0.5, 0.8333, 0.2369], ["C", 0.5, 0.3333, 0.2369], ["C", 0.6667, 0.6667, 0.2369], ["C", 0.8333, 0.0, 0.2369], ["C", 0.6667, 0.1667, 0.2369], ["C", 0.8333, 0.5, 0.2369], ["C", 0.0, 0.8333, 0.2369], ["C", 0.0, 0.3333, 0.2369], ["H", 0.1667, 0.6667, 0.2606], ["H", 0.3333, 0.0, 0.2606], ["H", 0.1667, 0.1667, 0.2606], ["H", 0.3333, 0.5, 0.2606], ["H", 0.5, 0.8333, 0.2606], ["H", 0.5, 0.3333, 0.2606], ["H", 0.6667, 0.6667, 0.2606], ["H", 0.8333, 0.0, 0.2606], ["H", 0.6667, 0.1667, 0.2606], ["H", 0.8333, 0.5, 0.2606], ["H", 0.0, 0.8333, 0.2606], ["H", 0.0, 0.3333, 0.2606], ["O", 0.8001, 0.0047, 0.7324], ["Nb", 0.3252, 0.6839, 0.69], ["O", 0.6694, 0.7355, 0.7515], ["O", 0.9755, 0.8003, 0.8464], ["O", 0.1535, 0.3121, 0.6437], ["O", 0.4563, 0.7827, 0.7873], ["Lu", 0.0003, 0.7573, 0.6769], ["Nb", 0.1471, 0.1536, 0.6733], ["O", 0.6459, 0.3199, 0.6438], ["O", 0.9738, 0.6757, 0.7873], ["O", 0.5199, 0.5096, 0.6427], ["O", 0.2735, 0.8872, 0.8136], ["O", 0.8273, 0.2799, 0.7027], ["O", 0.1296, 0.5207, 0.8094], ["O", 0.1946, 0.1251, 0.8056], ["O", 0.3628, 0.1731, 0.963], ["O", 0.1409, 0.9887, 0.6906], ["Nb", 0.0228, 0.2388, 0.8776], ["O", 0.6468, 0.5161, 0.6908], ["Lu", 0.5584, 0.8867, 0.741], ["O", 0.7533, 0.4602, 0.8477], ["Lu", 0.1806, 0.1939, 0.7605], ["O", 0.3483, 0.7146, 0.7332], ["O", 0.0144, 0.0187, 0.6427], ["O", 0.9957, 0.9492, 0.7636], ["O", 0.4294, 0.2179, 0.8522], ["O", 0.6531, 0.8566, 0.9624], ["Lu", 0.5237, 0.2297, 0.7532], ["O", 0.4379, 0.2366, 0.9105], ["O", 0.9928, 0.9765, 0.9619], ["O", 0.165, 0.8522, 0.642], ["O", 0.4675, 0.9805, 0.9148], ["Lu", 0.9652, 0.1333, 0.9382], ["O", 0.6649, 0.8243, 0.6415], ["O", 0.1443, 0.2774, 0.8439], ["O", 0.519, 0.2026, 0.6961], ["O", 0.5255, 0.6952, 0.6939], ["Lu", 0.0066, 0.3586, 0.6731], ["O", 0.9977, 0.5133, 0.6446], ["O", 0.2013, 0.4958, 0.6965], ["O", 0.3535, 0.4758, 0.8934], ["Lu", 0.3346, 0.9808, 0.6766], ["Nb", 0.4926, 0.8377, 0.9391], ["O", 0.8861, 0.2793, 0.8502], ["Nb", 0.5123, 0.3462, 0.6726], ["Nb", 0.4705, 0.618, 0.8693], ["O", 0.9262, 0.7033, 0.727], ["Lu", 0.6489, 0.2406, 0.8599], ["O", 0.8275, 0.6609, 0.965], ["O", 0.4383, 0.4993, 0.8332], ["O", 0.9886, 0.4936, 0.9651], ["O", 0.7213, 0.6751, 0.8104], ["Nb", 0.3422, 0.2821, 0.8277], ["O", 0.504, 0.0082, 0.9666], ["Lu", 0.3377, 0.3455, 0.9327], ["O", 0.3116, 0.1239, 0.7453], ["O", 0.6838, 0.4657, 0.756], ["O", 0.3389, 0.6775, 0.6455], ["O", 0.1972, 0.7575, 0.6909], ["O", 0.1555, 0.3075, 0.9629], ["O", 0.1408, 0.2152, 0.906], ["O", 0.4985, 0.9322, 0.6972], ["O", 0.3374, 0.1726, 0.6436], ["O", 0.4013, 0.7366, 0.8519], ["O", 0.4707, 0.3196, 0.7952], ["O", 0.9124, 0.5745, 0.9136], ["O", 0.4861, 0.4957, 0.9627], ["Lu", 0.6621, 0.1275, 0.6748], ["O", 0.3203, 0.4326, 0.7665], ["O", 0.8321, 0.3494, 0.7885], ["O", 0.6951, 0.2572, 0.9088], ["O", 0.9853, 0.3459, 0.9108], ["O", 0.5118, 0.7533, 0.9062], ["Nb", 0.4313, 0.8703, 0.8211], ["O", 0.8276, 0.6793, 0.6432], ["Nb", 0.8696, 0.4057, 0.9314], ["Nb", 0.6599, 0.6911, 0.6702], ["O", 0.832, 0.8212, 0.692], ["O", 0.6746, 0.3248, 0.962], ["O", 0.6693, 0.6697, 0.8742], ["O", 0.6203, 0.0998, 0.755], ["O", 0.5776, 0.0493, 0.8327], ["Nb", 0.8919, 0.5613, 0.7558], ["O", 0.8778, 0.0663, 0.8904], ["O", 0.4915, 0.0101, 0.6418], ["O", 0.8345, 0.177, 0.6437], ["O", 0.0043, 0.2369, 0.7808], ["Nb", 0.5153, 0.1598, 0.9344], ["O", 0.0451, 0.1909, 0.7004], ["O", 0.3355, 0.3064, 0.6891], ["O", 0.1624, 0.8291, 0.9637], ["Lu", 0.9894, 0.781, 0.938], ["Nb", 0.8484, 0.8579, 0.7358], ["Lu", 0.8493, 0.2256, 0.7463], ["O", 0.3465, 0.6925, 0.9629], ["Lu", 0.2326, 0.5678, 0.7658], ["O", 0.0128, 0.4853, 0.7457], ["Nb", 0.9721, 0.3418, 0.8111], ["Lu", 0.0814, 0.891, 0.8054], ["O", 0.8336, 0.1865, 0.9634], ["Nb", 0.7877, 0.6474, 0.8451], ["Lu", 0.5478, 0.5422, 0.781]]}, "structure_after_r2scan": {"lattice_angstrom": [[9.228, 5.328, 0.0], [-9.228, 5.328, 0.0], [0.0, 0.0, 45.172]], "sites_fractional": [["Si", 0.9992, 0.5045, 0.6088], ["Si", 0.1651, 0.8359, 0.6063], ["Si", 0.0013, 0.0027, 0.6066], ["Si", 0.1647, 0.3314, 0.608], ["Si", 0.3353, 0.6694, 0.6093], ["Si", 0.3317, 0.1659, 0.606], ["Si", 0.5017, 0.5012, 0.6059], ["Si", 0.6678, 0.8341, 0.6057], ["Si", 0.4963, 0.0004, 0.6054], ["Si", 0.6637, 0.3307, 0.6064], ["Si", 0.8313, 0.6665, 0.6052], ["Si", 0.8357, 0.1704, 0.607], ["C", 0.1676, 0.6682, 0.5943], ["C", 0.3309, 0.0007, 0.5919], ["C", 0.167, 0.1683, 0.5925], ["C", 0.3327, 0.5007, 0.5947], ["C", 0.4998, 0.8337, 0.5933], ["C", 0.4987, 0.3334, 0.5926], ["C", 0.6657, 0.6672, 0.5918], ["C", 0.8342, 0.0024, 0.5932], ["C", 0.6669, 0.1665, 0.5927], ["C", 0.8321, 0.4991, 0.5933], ["C", 0.9982, 0.8342, 0.5925], ["C", 0.0015, 0.3381, 0.5939], ["Si", 0.1669, 0.6665, 0.5517], ["Si", 0.3326, 0.0, 0.5506], ["Si", 0.1668, 0.167, 0.551], ["Si", 0.3328, 0.5, 0.5517], ["Si", 0.4995, 0.8329, 0.5512], ["Si", 0.4996, 0.3331, 0.5508], ["Si", 0.6664, 0.6666, 0.5505], ["Si", 0.8335, 0.0005, 0.5511], ["Si", 0.667, 0.1666, 0.551], ["Si", 0.8334, 0.4994, 0.5512], ["Si", 0.9997, 0.8337, 0.5509], ["Si", 0.0005, 0.3346, 0.5516], ["C", 0.1667, 0.5, 0.5371], ["C", 0.3333, 0.8333, 0.5371], ["C", 0.1667, 1.0, 0.5371], ["C", 0.3333, 0.3333, 0.5371], ["C", 0.5, 0.6667, 0.5371], ["C", 0.5, 0.1667, 0.5371], ["C", 0.6667, 0.5, 0.5371], ["C", 0.8333, 0.8333, 0.5371], ["C", 0.6667, 1.0, 0.5371], ["C", 0.8333, 0.3333, 0.5371], ["C", 0.0, 0.6667, 0.5371], ["C", 0.0, 0.1667, 0.5371], ["Si", 0.1667, 0.5, 0.4952], ["Si", 0.3333, 0.8333, 0.4952], ["Si", 0.1667, 1.0, 0.4952], ["Si", 0.3333, 0.3333, 0.4952], ["Si", 0.5, 0.6667, 0.4952], ["Si", 0.5, 0.1667, 0.4952], ["Si", 0.6667, 0.5, 0.4952], ["Si", 0.8333, 0.8333, 0.4952], ["Si", 0.6667, 1.0, 0.4952], ["Si", 0.8333, 0.3333, 0.4952], ["Si", 0.0, 0.6667, 0.4952], ["Si", 0.0, 0.1667, 0.4952], ["C", 0.1667, 0.6667, 0.4812], ["C", 0.3333, 0.0, 0.4812], ["C", 0.1667, 0.1667, 0.4812], ["C", 0.3333, 0.5, 0.4812], ["C", 0.5, 0.8333, 0.4812], ["C", 0.5, 0.3333, 0.4812], ["C", 0.6667, 0.6667, 0.4812], ["C", 0.8333, 0.0, 0.4812], ["C", 0.6667, 0.1667, 0.4812], ["C", 0.8333, 0.5, 0.4812], ["C", 0.0, 0.8333, 0.4812], ["C", 0.0, 0.3333, 0.4812], ["Si", 0.1667, 0.6667, 0.4394], ["Si", 0.3333, 0.0, 0.4394], ["Si", 0.1667, 0.1667, 0.4394], ["Si", 0.3333, 0.5, 0.4394], ["Si", 0.5, 0.8333, 0.4394], ["Si", 0.5, 0.3333, 0.4394], ["Si", 0.6667, 0.6667, 0.4394], ["Si", 0.8333, 0.0, 0.4394], ["Si", 0.6667, 0.1667, 0.4394], ["Si", 0.8333, 0.5, 0.4394], ["Si", 0.0, 0.8333, 0.4394], ["Si", 0.0, 0.3333, 0.4394], ["C", 1.0, 0.5, 0.4256], ["C", 0.1667, 0.8333, 0.4256], ["C", 0.0, 0.0, 0.4256], ["C", 0.1667, 0.3333, 0.4256], ["C", 0.3333, 0.6667, 0.4256], ["C", 0.3333, 0.1667, 0.4256], ["C", 0.5, 0.5, 0.4256], ["C", 0.6667, 0.8333, 0.4256], ["C", 0.5, 1.0, 0.4256], ["C", 0.6667, 0.3333, 0.4256], ["C", 0.8333, 0.6667, 0.4256], ["C", 0.8333, 0.1667, 0.4256], ["Si", 1.0, 0.5, 0.3837], ["Si", 0.1667, 0.8333, 0.3837], ["Si", 0.0, 0.0, 0.3837], ["Si", 0.1667, 0.3333, 0.3837], ["Si", 0.3333, 0.6667, 0.3837], ["Si", 0.3333, 0.1667, 0.3837], ["Si", 0.5, 0.5, 0.3837], ["Si", 0.6667, 0.8333, 0.3837], ["Si", 0.5, 1.0, 0.3837], ["Si", 0.6667, 0.3333, 0.3837], ["Si", 0.8333, 0.6667, 0.3837], ["Si", 0.8333, 0.1667, 0.3837], ["C", 0.1667, 0.6667, 0.3697], ["C", 0.3333, 0.0, 0.3697], ["C", 0.1667, 0.1667, 0.3697], ["C", 0.3333, 0.5, 0.3697], ["C", 0.5, 0.8333, 0.3697], ["C", 0.5, 0.3333, 0.3697], ["C", 0.6667, 0.6667, 0.3697], ["C", 0.8333, 0.0, 0.3697], ["C", 0.6667, 0.1667, 0.3697], ["C", 0.8333, 0.5, 0.3697], ["C", 0.0, 0.8333, 0.3697], ["C", 0.0, 0.3333, 0.3697], ["H", 0.1667, 0.6667, 0.3461], ["H", 0.3333, 0.0, 0.3461], ["H", 0.1667, 0.1667, 0.3461], ["H", 0.3333, 0.5, 0.3461], ["H", 0.5, 0.8333, 0.3461], ["H", 0.5, 0.3333, 0.3461], ["H", 0.6667, 0.6667, 0.3461], ["H", 0.8333, 0.0, 0.3461], ["H", 0.6667, 0.1667, 0.3461], ["H", 0.8333, 0.5, 0.3461], ["H", 0.0, 0.8333, 0.3461], ["H", 0.0, 0.3333, 0.3461], ["Si", 0.9994, 0.4986, 0.0011], ["Si", 0.1656, 0.8313, 0.9994], ["Si", 0.9995, 0.9933, 0.999], ["Si", 0.1639, 0.3281, 0.9992], ["Si", 0.3336, 0.6677, 0.9997], ["Si", 0.3387, 0.1654, 0.9996], ["Si", 0.499, 0.4997, 0.9984], ["Si", 0.6657, 0.8365, 0.9996], ["Si", 0.5011, 0.0013, 0.0026], ["Si", 0.668, 0.333, 0.9993], ["Si", 0.8299, 0.6642, 0.0006], ["Si", 0.8327, 0.1702, 0.9995], ["C", 0.167, 0.6659, 0.0134], ["C", 0.3322, 0.9978, 0.0142], ["C", 0.1677, 0.1627, 0.0126], ["C", 0.3307, 0.4985, 0.0126], ["C", 0.4995, 0.8328, 0.0145], ["C", 0.5024, 0.3344, 0.0133], ["C", 0.6644, 0.6681, 0.0131], ["C", 0.8351, 0.0018, 0.0125], ["C", 0.6678, 0.1683, 0.0145], ["C", 0.8322, 0.4984, 0.014], ["C", 0.999, 0.8305, 0.0141], ["C", 0.0007, 0.3326, 0.014], ["Si", 0.1669, 0.6665, 0.0555], ["Si", 0.3325, 0.9995, 0.0558], ["Si", 0.1669, 0.1655, 0.0551], ["Si", 0.3325, 0.4996, 0.055], ["Si", 0.4998, 0.8326, 0.056], ["Si", 0.5008, 0.3336, 0.0553], ["Si", 0.6659, 0.667, 0.0552], ["Si", 0.8338, 0.0003, 0.0551], ["Si", 0.6673, 0.1675, 0.056], ["Si", 0.8325, 0.4992, 0.0557], ["Si", 0.0, 0.8332, 0.0556], ["Si", 0.0002, 0.333, 0.0557], ["C", 0.1667, 0.5, 0.0696], ["C", 0.3333, 0.8333, 0.0696], ["C", 0.1667, 1.0, 0.0696], ["C", 0.3333, 0.3333, 0.0696], ["C", 0.5, 0.6667, 0.0696], ["C", 0.5, 0.1667, 0.0696], ["C", 0.6667, 0.5, 0.0696], ["C", 0.8333, 0.8333, 0.0696], ["C", 0.6667, 1.0, 0.0696], ["C", 0.8333, 0.3333, 0.0696], ["C", 0.0, 0.6667, 0.0696], ["C", 0.0, 0.1667, 0.0696], ["Si", 0.1667, 0.5, 0.1115], ["Si", 0.3333, 0.8333, 0.1115], ["Si", 0.1667, 1.0, 0.1115], ["Si", 0.3333, 0.3333, 0.1115], ["Si", 0.5, 0.6667, 0.1115], ["Si", 0.5, 0.1667, 0.1115], ["Si", 0.6667, 0.5, 0.1115], ["Si", 0.8333, 0.8333, 0.1115], ["Si", 0.6667, 1.0, 0.1115], ["Si", 0.8333, 0.3333, 0.1115], ["Si", 0.0, 0.6667, 0.1115], ["Si", 0.0, 0.1667, 0.1115], ["C", 0.1667, 0.6667, 0.1254], ["C", 0.3333, 0.0, 0.1254], ["C", 0.1667, 0.1667, 0.1254], ["C", 0.3333, 0.5, 0.1254], ["C", 0.5, 0.8333, 0.1254], ["C", 0.5, 0.3333, 0.1254], ["C", 0.6667, 0.6667, 0.1254], ["C", 0.8333, 0.0, 0.1254], ["C", 0.6667, 0.1667, 0.1254], ["C", 0.8333, 0.5, 0.1254], ["C", 0.0, 0.8333, 0.1254], ["C", 0.0, 0.3333, 0.1254], ["Si", 0.1667, 0.6667, 0.1672], ["Si", 0.3333, 0.0, 0.1672], ["Si", 0.1667, 0.1667, 0.1672], ["Si", 0.3333, 0.5, 0.1672], ["Si", 0.5, 0.8333, 0.1672], ["Si", 0.5, 0.3333, 0.1672], ["Si", 0.6667, 0.6667, 0.1672], ["Si", 0.8333, 0.0, 0.1672], ["Si", 0.6667, 0.1667, 0.1672], ["Si", 0.8333, 0.5, 0.1672], ["Si", 0.0, 0.8333, 0.1672], ["Si", 0.0, 0.3333, 0.1672], ["C", 1.0, 0.5, 0.181], ["C", 0.1667, 0.8333, 0.181], ["C", 0.0, 0.0, 0.181], ["C", 0.1667, 0.3333, 0.181], ["C", 0.3333, 0.6667, 0.181], ["C", 0.3333, 0.1667, 0.181], ["C", 0.5, 0.5, 0.181], ["C", 0.6667, 0.8333, 0.181], ["C", 0.5, 1.0, 0.181], ["C", 0.6667, 0.3333, 0.181], ["C", 0.8333, 0.6667, 0.181], ["C", 0.8333, 0.1667, 0.181], ["Si", 1.0, 0.5, 0.223], ["Si", 0.1667, 0.8333, 0.223], ["Si", 0.0, 0.0, 0.223], ["Si", 0.1667, 0.3333, 0.223], ["Si", 0.3333, 0.6667, 0.223], ["Si", 0.3333, 0.1667, 0.223], ["Si", 0.5, 0.5, 0.223], ["Si", 0.6667, 0.8333, 0.223], ["Si", 0.5, 1.0, 0.223], ["Si", 0.6667, 0.3333, 0.223], ["Si", 0.8333, 0.6667, 0.223], ["Si", 0.8333, 0.1667, 0.223], ["C", 0.1667, 0.6667, 0.2369], ["C", 0.3333, 0.0, 0.2369], ["C", 0.1667, 0.1667, 0.2369], ["C", 0.3333, 0.5, 0.2369], ["C", 0.5, 0.8333, 0.2369], ["C", 0.5, 0.3333, 0.2369], ["C", 0.6667, 0.6667, 0.2369], ["C", 0.8333, 0.0, 0.2369], ["C", 0.6667, 0.1667, 0.2369], ["C", 0.8333, 0.5, 0.2369], ["C", 0.0, 0.8333, 0.2369], ["C", 0.0, 0.3333, 0.2369], ["H", 0.1667, 0.6667, 0.2606], ["H", 0.3333, 0.0, 0.2606], ["H", 0.1667, 0.1667, 0.2606], ["H", 0.3333, 0.5, 0.2606], ["H", 0.5, 0.8333, 0.2606], ["H", 0.5, 0.3333, 0.2606], ["H", 0.6667, 0.6667, 0.2606], ["H", 0.8333, 0.0, 0.2606], ["H", 0.6667, 0.1667, 0.2606], ["H", 0.8333, 0.5, 0.2606], ["H", 0.0, 0.8333, 0.2606], ["H", 0.0, 0.3333, 0.2606], ["O", 0.8366, 0.9646, 0.7306], ["Nb", 0.3478, 0.6925, 0.69], ["O", 0.7121, 0.7017, 0.7513], ["O", 0.9759, 0.7513, 0.8435], ["O", 0.1519, 0.3142, 0.6444], ["O", 0.5367, 0.7827, 0.7868], ["Lu", 0.9951, 0.7013, 0.6735], ["Nb", 0.1427, 0.1453, 0.6735], ["O", 0.6451, 0.3161, 0.6427], ["O", 0.9836, 0.6295, 0.7838], ["O", 0.5216, 0.5053, 0.6428], ["O", 0.3051, 0.8452, 0.809], ["O", 0.8101, 0.2531, 0.7027], ["O", 0.1738, 0.4907, 0.7975], ["O", 0.2026, 0.0712, 0.8139], ["O", 0.3613, 0.1687, 0.9632], ["O", 0.1441, 0.9914, 0.6928], ["Nb", 0.0257, 0.2345, 0.8763], ["O", 0.6478, 0.5024, 0.6904], ["Lu", 0.593, 0.845, 0.7414], ["O", 0.7522, 0.4267, 0.8486], ["Lu", 0.2451, 0.1689, 0.7689], ["O", 0.3677, 0.7027, 0.7345], ["O", 0.0142, 0.0175, 0.6427], ["O", 0.0366, 0.9134, 0.764], ["O", 0.4542, 0.1751, 0.8537], ["O", 0.6547, 0.8557, 0.9629], ["Lu", 0.567, 0.1846, 0.7393], ["O", 0.4396, 0.2414, 0.9105], ["O", 0.991, 0.976, 0.9617], ["O", 0.1596, 0.8439, 0.6423], ["O", 0.4582, 0.977, 0.915], ["Lu", 0.9654, 0.1329, 0.9376], ["O", 0.6728, 0.822, 0.6422], ["O", 0.1416, 0.2536, 0.8412], ["O", 0.5177, 0.184, 0.6919], ["O", 0.5531, 0.7035, 0.6958], ["Lu", 0.0109, 0.3588, 0.6757], ["O", 0.9959, 0.5158, 0.6459], ["O", 0.2246, 0.4961, 0.6974], ["O", 0.3528, 0.4943, 0.9018], ["Lu", 0.3265, 0.971, 0.6762], ["Nb", 0.496, 0.839, 0.9393], ["O", 0.9152, 0.2808, 0.8456], ["Nb", 0.5096, 0.3391, 0.671], ["Nb", 0.485, 0.6033, 0.8746], ["O", 0.9348, 0.6549, 0.7242], ["Lu", 0.676, 0.2102, 0.8599], ["O", 0.8262, 0.66, 0.965], ["O", 0.4379, 0.4458, 0.8482], ["O", 0.9891, 0.4914, 0.9647], ["O", 0.6985, 0.6229, 0.8131], ["Nb", 0.3481, 0.2403, 0.8355], ["O", 0.5085, 0.0076, 0.9664], ["Lu", 0.3348, 0.3405, 0.9346], ["O", 0.3573, 0.0873, 0.7482], ["O", 0.6939, 0.4086, 0.7558], ["O", 0.3456, 0.6758, 0.6458], ["O", 0.2053, 0.7476, 0.691], ["O", 0.1512, 0.3038, 0.963], ["O", 0.1439, 0.209, 0.9047], ["O", 0.4955, 0.9151, 0.6958], ["O", 0.3319, 0.167, 0.6431], ["O", 0.43, 0.7099, 0.8494], ["O", 0.4415, 0.2991, 0.7995], ["O", 0.9059, 0.5665, 0.9136], ["O", 0.4888, 0.4932, 0.9631], ["Lu", 0.6605, 0.1053, 0.672], ["O", 0.3639, 0.4007, 0.755], ["O", 0.8796, 0.3203, 0.7829], ["O", 0.6958, 0.2451, 0.9094], ["O", 0.9857, 0.3439, 0.9092], ["O", 0.536, 0.7716, 0.9064], ["Nb", 0.472, 0.8456, 0.8183], ["O", 0.8256, 0.6653, 0.6415], ["Nb", 0.8695, 0.4001, 0.9314], ["Nb", 0.6766, 0.6861, 0.67], ["O", 0.8525, 0.7916, 0.6906], ["O", 0.6747, 0.3235, 0.9618], ["O", 0.6854, 0.6519, 0.8783], ["O", 0.6607, 0.062, 0.7517], ["O", 0.6089, 0.0247, 0.8317], ["Nb", 0.9038, 0.5088, 0.7535], ["O", 0.8741, 0.0674, 0.8893], ["O", 0.4837, 0.003, 0.6411], ["O", 0.8423, 0.1816, 0.6433], ["O", 0.0554, 0.2136, 0.7748], ["Nb", 0.5125, 0.1582, 0.9339], ["O", 0.0366, 0.1904, 0.6991], ["O", 0.3353, 0.2977, 0.6888], ["O", 0.1578, 0.8265, 0.9634], ["Lu", 0.9849, 0.7784, 0.9375], ["Nb", 0.8918, 0.8247, 0.7358], ["Lu", 0.8857, 0.1841, 0.7411], ["O", 0.3484, 0.691, 0.9625], ["Lu", 0.2372, 0.4957, 0.7493], ["O", 0.0188, 0.441, 0.7356], ["Nb", 0.0226, 0.3171, 0.8064], ["Lu", 0.1083, 0.8429, 0.8056], ["O", 0.8355, 0.1853, 0.9632], ["Nb", 0.7827, 0.6108, 0.8469], ["Lu", 0.5713, 0.5019, 0.7758]]}, "definitions": "The barrier for holes is the channel's valence edge less the insulator's, and that for electrons is the insulator's conduction edge less the channel's. By our own rule, the glass's valence edge passes over one filled level for every 20 anions, which in oxides usually puts it 0.2 to 0.7 eV under the highest, and with nitrogen can put it further. Its conduction edge passes over up to as many empty levels that are spread over fewer than ten atoms.", "run_times": ["r²SCAN and HSE06 on the channel's crystal (8 atoms): 8 s on 16 vCPUs (Intel Xeon).", "melt, quench and vibrations of the glass with PET-MAD, 6 runs (102 atoms): 2,126 to 3,029 s each on 4 vCPUs (AMD EPYC).", "r²SCAN relaxation of the glass in the DFT code, 6 runs (102 atoms): 241 to 834 s each on 16 vCPUs (AMD EPYC, Intel Xeon).", "levels of the glass in the DFT code, once with HSE06 and twice with dielectric-dependent PBE0, 6 runs (102 atoms): 378 to 682 s each on 16 vCPUs (AMD EPYC, Intel Xeon).", "melt and quench of the insulator on the channel with PET-MAD, 10 runs (270 atoms): 638 to 2,855 s each on 16 vCPUs (AMD EPYC, Intel Xeon).", "r²SCAN relaxation of the stack in the DFT code, 10 runs (366 atoms): 293 to 807 s each on 16 vCPUs (AMD EPYC, Intel Xeon)."]}